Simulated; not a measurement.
{"formula": "MgPdAu4", "space_group": "C2/m", "property": "relaxed structure and formation energy", "method": {"name": "r²SCAN", "program": "dft", "known_error": "On alloys and other crystals with few anions or none in our tests, it missed measured formation enthalpies by 0.05 eV per atom and volumes by 1.5% on average. Its competing phases and elements may have used any of our builds. Put on one zero, their energies agreed within 0.13 meV per atom in nine of ten, but about one magnetic run in fifty ended in another state."}, "notes": ["A learned potential took the relaxation's first steps, and DFT finished it. No distortion of lower symmetry was looked for, except any that an order of spins or orbitals brings, so the crystal may be unstable against one.", "The values with spin–orbit coupling rest on a further run, with no atom moved. All the others leave it out.", "The hull is built from a list of measured and predicted phases of these elements, in the same method. Most of those were relaxed by a learned potential and then loosely by DFT, which in a few left the potential's cell as it was.", "In our tests the cohesive energies of 22 transition metals missed by 0.4 eV per atom on average, and a compound carries its elements' errors in proportion.", "The states at the Fermi level are averaged over about 0.1 eV.", "A label such as Au1 counts that element's sites, in the structure's order.", "The formation energy is relative to hcp Mg, fcc Pd (ferromagnetic in r²SCAN, unlike the real metal; the moments lower that metal by about 10 meV per Pd atom) and fcc Au.", "Our list of phases has no other structure of this formula, so none was compared."], "values": {"formation_energy_eV_per_atom": -0.33, "energy_above_hull_meV_per_atom": 28, "cohesive_energy_eV_per_atom": 3.58, "band_gap_eV": 0.0, "states_at_fermi_level_per_eV_per_atom": 0.28, "unenhanced_sommerfeld_coefficient_mJ_per_K2_per_mol_of_atoms": 0.66, "density_g_per_cm3": 15.06, "volume_Å3_per_atom": 16.88, "magnetic_order": "none", "formation_energy_with_spin_orbit_eV_per_atom": -0.335, "band_gap_with_spin_orbit_eV": 0.0, "states_at_fermi_level_with_spin_orbit_per_eV_per_atom": 0.29, "dimensions_of_bonding": 3, "is_polar": false, "nearest_neighbours_Å": {"Mg–Au": 2.86, "Pd–Au": 2.86}, "neighbours": {"Mg": "10 Au (4 at 2.86, 4 at 2.87 and 2 at 2.93 Å) and 2 Pd at 2.86 Å [cuboctahedron]", "Pd": "10 Au (4 at 2.86, 4 at 2.87 and 2 at 2.93 Å) and 2 Mg at 2.86 Å [cuboctahedron]", "Au1": "2 Pd at 2.86 Å, 7 Au (3 at 2.86, 2 at 2.89 and 2 at 2.91 Å) and 3 Mg (2 at 2.87 and 1 at 2.93 Å) [cuboctahedron]", "Au2": "2 Mg at 2.86 Å, 7 Au (3 at 2.86, 2 at 2.89 and 2 at 2.91 Å) and 3 Pd (2 at 2.87 and 1 at 2.93 Å) [cuboctahedron]"}, "lowest_mixture_of_other_formulas": [{"formula": "MgPdAu2", "space_group": "P4/mmm", "share_of_atoms": 0.667, "formation_energy_eV_per_atom": -0.536, "structure_is_from": "Alexandria"}, {"formula": "Au", "share_of_atoms": 0.333}], "energy_above_that_mixture_meV_per_atom": 28}, "structure": {"cell": {"a": 4.982, "b": 8.723, "c": 4.95, "beta": 109.61}, "sites": [["Mg", "2a", 0, 0, 0], ["Pd", "2d", 0, 0.5, 0.5], ["Au", "4g", 0, 0.3359, 0], ["Au", "4h", 0, 0.1641, 0.5]], "relaxed_in": "r²SCAN", "before_relaxation": {"source": "a calculated one from the Alexandria database", "space_group": "C2/m", "cell": {"a": 5.044, "b": 8.793, "c": 5.015, "beta": 110.16}, "sites": [["Mg", "2a", 0, 0, 0], ["Pd", "2d", 0, 0.5, 0.5], ["Au", "4g", 0, 0.3361, 0], ["Au", "4h", 0, 0.1647, 0.5]]}}, "notes_on_the_results": {"notes": ["The relaxed crystal is itself among the listed phases, one from Alexandria.", "No lower state came from starting with parallel or opposed spins."]}, "run_times": {"relaxation_and_ground_state": ["The learned potential PET-MAD, first guess at the structure, which DFT may not use (6 atoms): 17 s on 4 vCPUs (Intel Xeon).", "r²SCAN single point, 10 runs: from 4 s (6 atoms, 100 k-points, spin-polarised) to 1.8 min (12 atoms, 144 k-points, spin-polarised, light settings) on 4 vCPUs, summing to 5.9 min.", "r²SCAN relaxation (6 atoms, 448 k-points, 6 steps): 31 s on 4 vCPUs (AMD EPYC 7R13).", "r²SCAN relaxation (6 atoms, 10×10×10 k-mesh, 5 steps): 18 s on 16 vCPUs (AMD EPYC).", "r²SCAN single point with band energies (6 atoms, 8×8×8 k-mesh, bands at 631 k-points): 36 s on 4 vCPUs (Intel Xeon 6975P-C).", "r²SCAN single point with density of states (6 atoms, 192 k-points, 1,536-point k-mesh for the density of states): 17 s on 4 vCPUs (Intel Xeon 6975P-C).", "r²SCAN+SOC single point with density of states (6 atoms, 192 k-points, 1,536-point k-mesh for the density of states): 34 s on 16 vCPUs (AMD EPYC).", "Together these used 44 vCPU-minutes."]}}